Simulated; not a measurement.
{"property": "core-level binding energies and their shifts (XPS)", "surface": "Si(100)-(2×1), with one Cl on each dimer atom", "species": "BH3 (borane), after a reaction on the surface. Its B is bonded to 2 Si of the surface. It has gone into one of the slab's bonds. Within the slab 1 Si–Si bond opened.", "structure_from": "r²SCAN+rVV10 in our DFT code relaxed it, after a search with a learned potential. That search was for the whole adsorbate and met this product on the way, so other products may lie lower, and the barrier to it wasn't calculated. In that functional it lies at -0.53 eV from the clean slab and the free adsorbate.", "series": ["Core levels of the products of the adsorption of compounds of B on Si(100)-(2×1), with one Cl on each dimer atom, changing the ligands", "Core levels of the products of the adsorption of the compounds MH3 on Si(100)-(2×1), with one Cl on each dimer atom, changing the central atom M", "Core levels of the products of the adsorption of BH3 on Si(100), changing how the surface is ended"], "slab": "The slab was cut from the bulk crystal, with 7 atomic layers and an H-capped back. The lowest 2 layers and their H are held. Here its cell has 56 Si, 19 H, 8 Cl and B in all, on 1.18 nm², which makes 0.85 of the added species per nm².", "definition": "A binding energy is the energy that takes one electron out of that atom's core shell, with the other electrons relaxed and the nuclei held, as in the main line of an X-ray photoelectron spectrum (XPS). It counts from the clean face's vacuum level, with the substrate's own lines held where they are on the clean face, as spectra are aligned in practice. A measured spectrum counts from the sample's Fermi level, and so lies several eV lower, so it's the distances between the lines here, the substrate's included, that compare with one. A shift is this line less the other, so that a positive one is a higher binding energy. Its initial-state part is the change in the depth of the shell's Kohn–Sham level without a hole, and its final-state part is the rest, which is negative where the hole is better screened. Satellites, multiplets and vibrations are left out.", "method": "Plane-wave PAW DFT in VASP 6.6.1, in r²SCAN, HSE06 and PBEsol, all on that one structure, with a cutoff of 450 eV, real-space projectors, Gaussian smearing of 0.05 eV, a shifted 2×2 mesh, and the Coulomb kernel cut off across the vacuum. The PAW files are Si_GW, H, Cl_GW and B. Each energy is the difference of two self-consistent total energies, with and without the hole (ΔSCF). The hole is spherical and has no spin, and the rest of the core is frozen. The runs have no spin. The electron leaves the slab. Our own classical correction turns the thin slab, with a hole in every cell, into a thick solid with one hole. It treats the hole as a charge in a layered dielectric (after Komsa and Pasquarello, Phys. Rev. Lett. 110, 095505, 2013), whose permittivity is the slab's own answer to a field in r²SCAN. With a hole the bands' fillings are held, with few or no empty bands, so VASP's warnings of too few bands and of their order are expected. The energy is minimised until a step gains under 3 meV, or for at most 16 steps (twice, if those still gain over 30), in PBEsol from the ground state's orbitals, and then in each other functional from the last one's. That aims at the state which grows out of the ground state, though where the hole pulls an empty level down, electrons can drift into it. HSE06 took one point of that mesh, plus r²SCAN's change from there to the whole mesh. Charges are Bader's, from critic2, and count the hole's own. They're only a rough guide to a shift, since a hole makes its atom's basin swell, and the border between two atoms of one element moves easily. So a species' gain of Bader electrons overstates what the hole draws from the slab, most of all where its atom is bonded to the surface. A bond here is a distance within about 0.4 Å of the sum of two covalent radii.", "scale": "The calculation gives only differences, so each functional is made to match one measured line of each element, which no shift depends on: B 1s at 199.98 eV in BCl3 gas (as given by Beach, 1985); Si 2p3/2 at 107.1 eV in SiH4 gas (our estimate from the 107.3 eV that Ozaki et al., 2016 give for Si 2p, which we take for the doublet's centre).", "known_errors": "Our lab check was on bare and ended faces of Si, Ge, diamond and SiC, small organic molecules on Si and Ge, and bare III–V faces. r²SCAN missed 31 measured shifts between two lines of one element in one sample by 0.12 eV on average, or 25% of their mean size (HSE06 by 0.12 eV and PBEsol by 0.14 eV), and by 0.6 at most, and had the right sign in 24 of the 25 of 0.2 eV or more. It missed 6 distances between lines of unlike elements by 0.17 eV on average, or 0.06% (HSE06 by 0.16 eV and PBEsol by 0.24 eV), and by 0.3 at most. In a change of those from one species or surface to another it missed by 0.23 eV, or 25% of the changes' mean size. That met our own marks. It had no case like this one, with such a species on this sort of substrate, so these values' errors may be larger. On the molecules by which we chose the PAW files, r²SCAN's shifts differed on average from those of all-electron PySCF, whose whole core relaxes, by 0.10 eV for B (3%; 5 molecules; 0.12 eV in the final-state part alone) and 0.18 eV for Si (7%; 6 molecules; 0.11 eV in the final-state part alone). In tests on a few insulators and semiconductors, a line moved by 0.03 eV on average and 0.16 at most with the holes twice as far apart, at the same coverage (21 holes, in PBEsol); by 0.03 eV on average and 0.10 at most with a thicker slab (9 holes, in PBEsol); by 0.01 eV on average and 0.08 at most with a finer k-mesh (15 holes, in PBEsol); by 0.03 eV on average and 0.13 at most with a cutoff of 600 eV and exact projectors (9 holes, in r²SCAN). No shift of a surface species from a free molecule was checked against measurements, and such a one also has the error of the face's vacuum level. The lines are for this coverage, and include the field of the species in the other cells. In three PBEsol tests outside metals, a quarter of the coverage moved a line by 0.14 to 0.37 eV, or 14 to 27% of the species' change to the vacuum level. A line also depends on its structure: bonds 0.02 Å shorter moved one molecule's Hf 4f by 0.22 eV.", "substrate": {"about": "Its own lines are of a hole on one atom near the clean slab's middle, which is only 6 Å under its outermost atoms, moved by their initial-state shifts to the mean of that element's atoms there.", "binding_energy_eV": {"Si 2p3/2": {"r²SCAN": 104.93, "HSE06": 105.07, "PBEsol": 105.01}}, "standard_deviation_of_those_atoms'_levels_in_r²SCAN_eV": {"Si": 0.14}, "electronic_permittivity_in_the_slab's_middle_in_r²SCAN": 11.3, "change_of_the_vacuum_level_from_the_clean_face's_in_r²SCAN_eV": -0.11}, "lines": [{"line": "B 1s", "atom": "B1", "which_is": "B in BH3, bonded to 3 H, and to 2 Si of the surface", "atoms_like_it_with_itself": 1, "bond_lengths_ang": {"H": [1.2, 1.23, 1.23], "surface Si": [2.0, 2.07]}, "height_over_the_clean_face's_outermost_heavy_atom_ang": -0.7, "binding_energy_eV": {"r²SCAN": 193.77, "HSE06": 193.64, "PBEsol": 193.97}, "shifts": [{"from": "free BH3's B bonded to 3 H", "eV": {"r²SCAN": -4.07, "HSE06": -4.04, "PBEsol": -4.22}, "initial-state_part_in_r²SCAN_eV": -0.02, "final-state_part_in_r²SCAN_eV": -4.05}], "in_r²SCAN": {"bader_charge_without_and_with_the_hole_e": [0.61, -1.01], "species'_gain_of_bader_electrons_with_the_hole": 0.63, "correction_for_the_hole's_images_already_included_eV": 2.55}}, {"line": "Si 2p3/2", "atom": "Si2", "which_is": "surface Si bonded to Cl and 2 Si, and to B of the species", "atoms_like_it_with_itself": 1, "bond_lengths_ang": {"Cl": [2.06], "Si": [2.34, 2.34], "species B": [2.0]}, "height_over_the_clean_face's_outermost_heavy_atom_ang": -1.9, "binding_energy_eV": {"r²SCAN": 105.49, "HSE06": 105.62, "PBEsol": 105.5}, "shifts": [{"from": "the substrate's own line", "eV": {"r²SCAN": 0.57, "HSE06": 0.55, "PBEsol": 0.5}, "initial-state_part_in_r²SCAN_eV": 0.17, "final-state_part_in_r²SCAN_eV": 0.4}], "in_r²SCAN": {"bader_charge_without_and_with_the_hole_e": [1.24, -0.43], "correction_for_the_hole's_images_already_included_eV": 2.44}}, {"line": "Si 2p3/2", "atom": "Si3", "which_is": "surface Si bonded to Cl and 2 Si, and to B of the species", "atoms_like_it_with_itself": 1, "bond_lengths_ang": {"Cl": [2.04], "Si": [2.36, 2.36], "species B": [2.07]}, "height_over_the_clean_face's_outermost_heavy_atom_ang": -1.8, "binding_energy_eV": {"r²SCAN": 106.75, "HSE06": 106.93, "PBEsol": 106.64}, "shifts": [{"from": "the substrate's own line", "eV": {"r²SCAN": 1.83, "HSE06": 1.86, "PBEsol": 1.63}, "initial-state_part_in_r²SCAN_eV": 1.41, "final-state_part_in_r²SCAN_eV": 0.42}], "in_r²SCAN": {"bader_charge_without_and_with_the_hole_e": [1.38, 0.17], "correction_for_the_hole's_images_already_included_eV": 2.46}}], "agreement_of_the_functionals": {"shifts_whose_sign_they_agree_on": 3, "shifts_whose_sign_they_disagree_on": 0, "their_mean_span": "0.16 eV, or 7% of the shifts' mean size"}, "clean_face's_top_atoms'_binding_energies_in_r²SCAN_eV": ["Si bonded to Cl and 3 Si, 1.9 Å deep: 105.80", "Si bonded to 4 Si, 3.2 Å deep: 104.85"], "structure": {"about": "In Å, with z along the outward normal. The atoms with lines are numbered, and the rest of the species and the slab's nearest atoms follow.", "cell_ang": [[10.872, 0.0, 0.0], [0.0, 10.872, 0.0], [0.0, 0.0, 22.0]], "atoms": ["B1 0.00 0.00 0.00", "Si2 1.14 -1.13 -1.20", "Si3 -1.20 1.20 -1.18", "H 0.24 1.21 -0.03", "H -1.21 -0.24 -0.03", "H 0.20 -0.20 1.16", "Cl -2.32 2.30 0.13", "Cl 2.29 -2.28 0.06", "Si -0.07 -2.64 -2.52", "Si 2.65 0.07 -2.52", "Si 0.05 2.68 -2.52", "Si -2.68 -0.05 -2.52", "Cl 1.28 4.02 0.66", "Cl -4.02 -1.28 0.67", "Si 1.84 3.58 -1.27", "Si -3.58 -1.84 -1.27", "Si -1.86 -3.54 -1.28", "Si 3.54 1.86 -1.27"]}, "run_times": ["the ground state of a slab in VASP, in PBEsol and then r²SCAN, with its answer to a field (84 atoms): 513 s on 16 vCPUs (AMD EPYC).", "the ground state of a slab in VASP, in PBEsol and then r²SCAN and then HSE06 (84 atoms): 509 s on 16 vCPUs (Intel Xeon).", "a core hole of a slab in VASP, in PBEsol and then r²SCAN, 3 runs (84 atoms): 215 to 275 s each on 16 vCPUs (AMD EPYC).", "a core hole of a slab in VASP, in PBEsol and then r²SCAN and then HSE06, 3 runs (84 atoms): 340 to 437 s each on 16 vCPUs (AMD EPYC)."]}